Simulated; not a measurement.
{"formula": "Ag2Zn3Al7", "space_group": "P2/m", "property": "optical response and colour of a metal", "method": {"name": "r²SCAN", "program": "dft", "known_error": "In our tests on 21 metals, its reflectance near 633 nm missed the measured one by 4 percentage points in the median, but by 19 to 28 in copper, TiN and AuAl₂, and in an earlier test by 38 in VN."}, "notes": ["The spectrum is that of independent particles, without local fields or spin–orbit coupling. The free electrons' damping isn't calculated, but taken as 0.1 eV. The transitions between bands are smeared by 0.1 eV, and their lifetimes, which would smooth peaks and dips, are left out.", "A reflectance is a flat surface's at normal incidence, and the colour is that of its mirror reflection in daylight. They and ε are means over polarisations. The film is free-standing and has that mean ε, and the sunlight is AM1.5G. The sphere is far smaller than the wavelength, and a value for a range is a mean over photon energy.", "The lowest plasmon is taken as the first energy at which ε₁ rises through zero with an ε₂ under 2, or under 5 if that zero is sharp. The strongest peak of energy loss can lie far higher. Over 8 eV ε₁ often grazes zero, so the plasmon can be many eV wide, and another zero could have counted. Its energy hasn't been tested against measurement."], "values": {"unscreened_plasma_energy_of_free_electrons_eV": 7.08, "least_unscreened_plasma_energy_over_polarisations_eV": 6.19, "polarisation_of_plasmon_and_onset": "in the direction in which the crystal conducts best", "lowest_plasmon_eV": 13.58, "interband_onset_eV": null, "reflectance_percent": {"450 nm": 84, "550 nm": 84, "633 nm": 83, "650 nm": 83}, "permittivity_at_633_nm": {"ε1": -39, "ε2": 33}, "interband_ε2": {"0.5 eV": 174, "0.75 eV": 108, "1 eV": 79, "1.25 eV": 64, "1.5 eV": 50, "2 eV": 30, "3 eV": 9.6, "5 eV": 2.0}, "plasmonic_quality_−ε1/ε2_at_633_nm": 1.2, "colour_CIELAB": {"L*": 93, "a*": 0, "b*": 0, "C*": 0}, "sunlight_absorbed_by_an_opaque_piece_percent": 17, "daylight_through_a_10_nm_film_percent": 10, "width_of_hyperbolic_range_eV": 0.0, "absorption_of_a_small_sphere_in_water_um2_per_um3": {"400 to 700 nm": 5.0, "700 to 1350 nm": 1.6}, "mean_interband_ε2_from_800_to_2500_nm": 87}, "structure": {"cell": {"a": 4.733, "b": 2.854, "c": 14.801, "beta": 91.58}, "sites": [["Ag", "2m", 0.2789, 0, 0.7009], ["Zn", "1a", 0, 0, 0], ["Zn", "2n", 0.2534, 0.5, 0.5475], ["Al", "1e", 0.5, 0.5, 0], ["Al", "2m", 0.2355, 0, 0.3908], ["Al", "2m", 0.3425, 0, 0.1584], ["Al", "2n", 0.1454, 0.5, 0.8482]], "relaxed_in": "r²SCAN", "starting_structure": "a calculated one from the Alexandria database"}, "ground_state": {"method": "r²SCAN", "program": "dft", "energy_above_hull_meV_per_atom": 110, "magnetic_order": "none"}, "notes_on_the_results": {"notes": ["The free electrons' plasma energy is 7.08 eV (7.7 nearly perpendicular to the bc plane, 7.2 along b and 6.2 at 3° from c). The plasmon is given for light polarised in the direction in which the crystal conducts best. With the transitions between bands, the lowest plasmon lies at 13.58 eV, where that polarisation's ε₁ rises through zero and ε₂, with the free electrons' part, is 0.55.", "For light polarised in the direction in which the crystal conducts best, the ε₂ of the transitions between bands is already over 1 at 0.3 eV, the lowest energy that is looked at, so no onset is given. A clear window, in which it stays under 1 just above the plasmon, is looked for only where the plasmon lies under 5 eV.", "At 633 nm, depending on the polarisation, the reflectance runs from 78 to 87%, a contrast of 9 points.", "The absorption of a small sphere of it in water has no strong, clear peak between 0.5 and 5 eV, but rises to 71 μm² per μm³ by 5 eV. The sphere's plasmon needs ε₁ near −3.5 and a small ε₂."]}, "run_times": {"this_property": ["r²SCAN single point with independent-particle optics (12 atoms, 308 k-points, 154-point k-mesh for the optics, 110 bands, k·p interpolation between the k-points): 34 s on 16 vCPUs (AMD EPYC)."]}}